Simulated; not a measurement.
{"formula": "IrAl2", "space_group": "Pnma", "property": "relaxed structure and formation energy", "method": {"name": "r²SCAN", "program": "our DFT code", "known_error": "On alloys and other crystals with few anions or none in our tests, it missed measured formation enthalpies by 0.05 eV per atom and volumes by 1.5% on average. Its competing phases and elements may have used any of our builds. Put on one zero, their energies agreed within 0.13 meV per atom in nine of ten, but about one magnetic run in fifty ended in another state."}, "notes": ["A learned potential took the relaxation's first steps, and DFT finished it. No distortion of lower symmetry was looked for, except any that an order of spins or orbitals brings, so the crystal may be unstable against one.", "The values with spin–orbit coupling rest on a further run, with no atom moved. All the others leave it out. In our tests on six compounds, our DFT code and VASP differed by 0.01 eV per atom on average in the coupling's effect on the formation energy.", "The hull is built from a list of measured and predicted phases of these elements, in the same method. Most of those were relaxed by a learned potential and then loosely by DFT, which in a few left the potential's cell as it was.", "In our tests the cohesive energies of 22 transition metals missed by 0.4 eV per atom on average, and a compound carries its elements' errors in proportion.", "The states at the Fermi level are averaged over about 0.1 eV.", "A label such as Al1 counts that element's sites, in the structure's order.", "The formation energy is relative to fcc Ir and fcc Al."], "values": {"formation_energy_eV_per_atom": -0.844, "energy_above_hull_meV_per_atom": 38, "cohesive_energy_eV_per_atom": 5.61, "band_gap_eV": 0.0, "states_at_fermi_level_per_eV_per_atom": 0.22, "unenhanced_sommerfeld_coefficient_mJ_per_K2_per_mol_of_atoms": 0.52, "density_g_per_cm3": 9.24, "volume_Å3_per_atom": 14.75, "magnetic_order": "none", "formation_energy_with_spin_orbit_eV_per_atom": -0.828, "band_gap_with_spin_orbit_eV": 0.0, "states_at_fermi_level_with_spin_orbit_per_eV_per_atom": 0.22, "dimensions_of_bonding": 3, "is_polar": false, "nearest_neighbours_Å": {"Ir–Al": 2.51}, "neighbours": {"Ir": "9 Al at 2.51 to 2.75 Å", "Al1": "4 Ir (1 at 2.51, 1 at 2.53 and 2 at 2.55 Å) and 6 Al (5 at 2.64 to 2.73 and 1 at 3.11 Å)", "Al2": "5 Ir (2 at 2.62, 2 at 2.68 and 1 at 2.75 Å) and 8 Al (3 at 2.71 to 2.73 and 5 at 3.11 to 3.25 Å)"}, "shortest_distances_of_other_pairs_Å": {"Ir–Ir": 3.16}, "lowest_mixture_of_other_formulas": [{"formula": "Ir3Al5", "space_group": "P-1", "share_of_atoms": 0.533, "formation_energy_eV_per_atom": -0.914, "structure_is_by_analogy": true}, {"formula": "Ir2Al5", "space_group": "P6_3/mmc", "share_of_atoms": 0.467, "formation_energy_eV_per_atom": -0.814, "structure_is_by_analogy": true}], "energy_above_that_mixture_meV_per_atom": 24}, "structure": {"cell": {"a": 5.657, "b": 3.881, "c": 8.061}, "sites": [["Ir", "4c", 0.2487, 0.25, 0.1632], ["Al", "4c", 0.3477, 0.25, 0.4699], ["Al", "4c", 0.4398, 0.25, 0.8499]], "relaxed_in": "r²SCAN", "before_relaxation": {"source": "a calculated one from the Open Quantum Materials Database", "space_group": "Pnma", "cell": {"a": 5.703, "b": 3.913, "c": 8.109}, "sites": [["Ir", "4c", 0.249, 0.25, 0.1632], ["Al", "4c", 0.3478, 0.25, 0.4702], ["Al", "4c", 0.4393, 0.25, 0.8483]]}}, "repeats": [{"of": "relaxation and ground state", "report": ["VASP relaxed IrAl₂ again in r²SCAN, from our DFT code's structure but with its own starting spins, with VASP's own PAW files and energies of the elements. Our DFT code's values are in brackets.", "It has space group Pnma, with a = 5.646 Å (5.657 Å), b = 3.888 Å (3.881 Å), c = 8.042 Å (8.061 Å), and no atom shifted by more than 0.005 Å within the cell.", "Formation energy: −0.850 eV per atom (−0.844).", "Volume: 14.71 Å³ per atom (14.75).", "Gap: 0.00 eV (0.00)."], "run_times": {"this_calculation": ["The learned potential PET-OMat, finite-difference Hessian to precondition DFT's relaxation, 2 runs (12 atoms): 8 to 12 s each on 4 vCPUs."]}}], "notes_on_the_results": {"notes": ["The crystal lies 38 meV per atom above another structure of this formula, one built by analogy with a form of IrGa₂, in space group Cmcm. That structure has a formation energy of −0.881 eV per atom and 15.1 Å³ per atom, and is listed with 18 atoms in its primitive cell. On its own mesh of k-points, that structure's gap is zero in r²SCAN.", "No lower state came from starting with parallel spins."]}, "run_times": {"relaxation_and_ground_state": ["The learned potential PET-MAD, first guess at the structure, which DFT may not use (12 atoms): 12 s on 4 vCPUs (AMD EPYC).", "Our DFT code, r²SCAN single point, 5 runs (12 atoms): from 9 s (48 k-points, spin-polarised) to 14 s (490 k-points) on 4 vCPUs, summing to 55 s.", "Our DFT code, r²SCAN relaxation, 2 runs (12 atoms): 18 s (490 k-points, 5 steps) and 30 s (210 k-points, 8 steps) on 4 vCPUs (Intel Xeon).", "Our DFT code, r²SCAN single point with band energies (12 atoms, 240 k-points, bands at 240 k-points): 25 s on 4 vCPUs (Intel Xeon 6975P-C).", "Our DFT code, r²SCAN single point with density of states (12 atoms, 108 k-points, 864-point k-mesh for the density of states): 17 s on 4 vCPUs (Intel Xeon 6975P-C).", "Our DFT code, r²SCAN+SOC single point with density of states (12 atoms, 108 k-points, 864-point k-mesh for the density of states): 54 s on 4 vCPUs (AMD EPYC 9R45).", "Together these used 14 vCPU-minutes."]}}